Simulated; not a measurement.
{"formula": "GaAlN2", "space_group": "Pmc2_1", "property": "point defect", "of": {"defect": "N on Al's site"}, "method": {"name": "r²SCAN supercell at one k-point, searched from several starting structures in PBEsol, corrected for its size, and set against HSE06's band edges", "program": "VASP 6.6.1, with our DFT code for the band edges and the permittivity, and pydefect 0.10.1 for the correction", "known_error": "This sort of defect wasn't checked systematically, but donors' levels deeper than 0.1 eV were 0.4 eV from measured ones on average, and anion vacancies' 0.6 eV; formation energies were 0.5 eV off for Schottky and Frenkel pairs, nearly all in halides, and a like calculation of neutral oxygen vacancies was 0.8 eV off."}, "notes": ["Charges from +2 to −2 were calculated, in a supercell of 64 atoms whose images lie 9.8 Å apart. There, at one mean-value k-point, away from Γ, VASP relaxed 15 defect structures with PBEsol, and then, with r²SCAN, the best at each charge that the defect held. A relaxation stops, often at its first step in the second functional, once it is predicted to gain under 4 meV more in the first or 8 meV in the second, and that gain is counted. One that runs out of steps may have up to 50 meV left. The size correction (after Kumagai and Oba) uses a static permittivity of 8.6 to 9.7 by axis.", "N₂ is taken as no richer than at 1000 K and 1 bar, and all else is at 0 K.", "The remaining notes are on the crystal's structure and ground state.", "The gap in r²SCAN is typically 20 to 30% too narrow, by our tests."], "caution": "Some of these results are doubtful; see the notes after them.", "values": {"host_band_gap_eV": 4.38, "stable_charges": null, "transition_levels": [{"charges": "+2/+1", "above_valence_band_eV": 1.04, "below_conduction_band_eV": 3.34}, {"charges": "+1/0", "above_valence_band_eV": 2.31, "below_conduction_band_eV": 2.07}, {"charges": "0/-1", "above_valence_band_eV": 2.48, "below_conduction_band_eV": 1.9}, {"charges": "-1/-2", "above_valence_band_eV": null, "below_conduction_band_eV": null}], "formation_energy_with_fermi_level_at_valence_band_top_eV": {"+2": 5.78, "+1": 6.82, "0": 9.13, "-1": 11.61, "-2": 15.41}, "formation_energy_with_fermi_level_in_mid_gap_eV": 9.01, "growth_for_these_energies": {"favours_the_defect": "most", "chemical_potentials_from_elements_at_0_K_eV": {"N": -1.03, "Al": -2.23}, "in_equilibrium_with": ["N₂ gas at 1000 K and 1 bar", "solid GaN from the Materials Project"]}, "opposite_growth": {"chemical_potentials_from_elements_at_0_K_eV": {"N": -1.31, "Al": -1.96}, "in_equilibrium_with": ["elemental Ga", "solid AlN from the Materials Project"], "adds_to_formation_energy_eV": 0.55}, "unpaired_electrons": {"+2": 0, "+1": 1, "0": 0, "-1": 1, "-2": 0}, "capture_of_a_carrier": {"charge_before": 0, "captures": "hole", "zero_phonon_line_eV": 2.31, "relaxation_energy_eV": 0.55, "mean_phonon_energy_meV": 67, "huang_rhys_factor": 8.3, "classical_barrier_to_nonradiative_capture_eV": 1.4, "emission_peak_if_radiative_eV": 1.76, "emission_width_at_300_K_eV": 0.49}}, "structure": {"cell": {"a": 3.145, "b": 5.438, "c": 5.093}, "sites": [["Ga", "2a", 0, 0.1683, 0], ["Al", "2b", 0.5, 0.3342, 0.4995], ["N", "2a", 0, 0.1734, 0.385], ["N", "2b", 0.5, 0.3404, 0.8712]], "relaxed_in": "r²SCAN", "starting_structure": "an ordered model of a disordered alloy, made by putting other elements into a structure from the Materials Project or the Crystallography Open Database and relaxing it with the learned potential PET-OMat"}, "ground_state": {"method": "r²SCAN", "program": "our DFT code", "energy_above_hull_meV_per_atom": 3, "magnetic_order": "none"}, "notes_on_the_results": {"notes": ["Aligned by the mean electrostatic potential, HSE06's valence-band top lies 0.62 eV below r²SCAN's, and its conduction-band bottom 0.20 eV above r²SCAN's, whose gap is 3.57 eV with the supercell's settings. Unless it is said below, a deep level stays put while those edges move, so its depth changes by that edge's shift.", "At a charge of +2, it has 4 N at 1.53 to 1.57 Å, where Al had 4 N at 1.89 Å. At a charge of +1, with one unpaired electron and 75% of the atoms' spin on two N, it has 3 N at 1.48 Å, where Al had 4 N at 1.89 Å (of which 1 N is now 2.42 Å away), and lies 0.3 Å off the site. At a charge of 0, it has 3 N at 1.54 Å, where Al had 4 N at 1.89 Å (of which 1 N is now 2.60 Å away), and lies 0.3 Å off the site. At a charge of −1, with one unpaired electron and 71% of the atoms' spin on one N, it has 2 N at 1.48 Å, where Al had 4 N at 1.89 Å (of which 2 N are now 2.61 to 2.78 Å away), and lies 0.6 Å off the site, and one N atom has moved 0.8 Å away from the defect's site. At a charge of −2, it has 2 N at 1.55 to 1.58 Å, where Al had 4 N at 1.89 Å (of which 2 N are now 2.80 to 3.07 Å away), and lies 1.0 Å off the site, and one N atom has moved 0.8 Å away from the defect's site.", "These energies put the crystal 3 meV per atom above its competing phases of other formulas, which is within the functional's error, so it is taken as level with them, which narrows the chemical potentials' range or fixes them.", "At a charge of 0 the defect can capture a hole from the valence-band top, which frees 2.31 eV. The atoms then move, by 1.4 amu^½ Å in mass-weighted distance, and give 0.55 eV to phonons, so the emission peaks at 1.76 eV. Of that relaxation, 0.19 eV is the correction for the cell's size, mostly for the ions' polarisation beyond it. The motion and its forces are only those within the cell. By the forces that set off that motion, the phonons' mean energy is 67 meV, and so the Huang–Rhys factor is 8.3. That makes the band 0.45 eV wide at half its height in the cold, and 0.49 eV at 300 K. The two states' parabolas cross 1.4 eV up, which is the classical barrier to capture without light. Any error in HSE06's gap passes into these energies. Stiff modes rule the phonons' mean energy, so the Huang–Rhys factor is a lower bound. In our tests in GaN, this method's emission peaks were 0.15 to 0.9 eV too low.", "A separate search, for the crystal's doping limits, found this defect lower, with a formation energy at the valence-band top of 18.90 eV at a charge of −3 and 23.85 eV at −4. So which charges are stable isn't settled, nor is any level or energy that this undercuts.", "These numbers aren't settled, and are only for information. The charges that came out stable are +2, +1, 0, −1 and −2. Counted from the valence-band top, the runs put the level (−1/−2) at 3.80 eV.", "The charge 0 is stable by only 0.09 eV, which is within this method's error, so it may not be stable at all. Only the nearest neighbours are listed, so longer bonds may be left out. HSE06 often makes so wide a gap too narrow, by a few tenths of an eV or, in the widest, by over 2 eV, so levels may lie further from one edge or both than is given, and one just inside the true gap may be missed. The edges' error also passes into the formation energies of charged states, and of those with a shallow or localised carrier."]}, "run_times": {"this_property": ["Our DFT code, r²SCAN single point (8 atoms, 108 k-points): 5 s on 4 vCPUs (AMD EPYC).", "Our DFT code, HSE06 single point (8 atoms, 72 k-points): 9 s on 16 vCPUs (AMD EPYC).", "Our DFT code, r²SCAN single point with band energies (8 atoms, 250 k-points, bands at 4 k-points): 7 s on 4 vCPUs (AMD EPYC).", "Our DFT code, r²SCAN DFPT Γ-point phonons, permittivity and Born charges with their ground state (8 atoms, 108 k-points, further k-points of its own for the field's response): 10 s on 16 vCPUs (AMD EPYC).", "pydefect, finite-size charge corrections, 17 runs: 2 to 4 s each on 4 vCPUs (AMD EPYC), summing to 43 s.", "Its runs, timed or not, include those on the perfect crystal, and any on an element, but not those behind its hull of competing phases."]}}